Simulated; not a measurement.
{"material": "amorphous SiO₂/largely crystalline HfO₂ with an oxide layer of 50% Lu and 50% V", "family": "dipole layers between amorphous silica and largely crystalline hafnia", "design": {"dopant": "V", "codopant": "Lu", "share": 50}, "added_cations_1e14_per_cm2": {"Lu": 3.63, "V": 3.63}, "method": "Learned potentials made this structure. NEP89 quenched the two films, and PET-MAD relaxed them, and then, with every mass set to 25 u, melted the middle of the stack at 5000 K, held it at 3200 K for 4.5 ps, cooled it to 1400 K in 9 ps and then to 100 K, and relaxed it. r²SCAN at 500 eV (PAW, Γ point, dipole correction) then relaxed it for up to 12 steps, towards 0.12 eV/Å. Atoms tagged 0 stayed where the potentials put them, and those tagged 2 moved as one body. The undoped stacks' and crystalline oxides' values were calculated beforehand in the DFT code, with the same PAW files. A threshold shift is the vacuum step of a blank, which is the same stack with a layer of HfO₂, less this stack's.", "check_against_measurements": "This method missed its check: for six elements, differences between mean shifts were 0.32 V off, where 0.25 was allowed and predicting no change gives 0.44. That supports a large change's direction, and not its size. The other quantities are unchecked. No measured shift was compared for Lu. No measured shift was compared for V.", "limits": "There is no silicon channel, gate metal or fixed charge, and the layer was put at the interface by hand. The potentials have no explicit long-range electrostatics. PET-MAD's energies favour large dipoles more than r²SCAN's do, so it probably exaggerates differences between layers. The slab's free faces can set its gap. The melt's height is fixed by an assumed volume for each oxide, which the added thickness mostly repeats.", "note": "This is one small glass. Its step scatters from glass to glass by 0.6 to 1.2 V, depending on the layer, so only the mean of many is a prediction. A state's shares are as the DFT code divides it among the atoms, and another division would give other shares.", "zero_of_the_shifts": "The blank only adds HfO₂ to HfO₂, which should shift nothing, yet its vacuum step lies 0.26 ± 0.05 V from that of the stack with no layer, for an unknown cause. So the zero of these shifts is unsure by about that much, and those from the blank were mostly more negative than the measured ones. This layer's mean shift is negative from the blank and positive from the stack with no layer, so the calculation doesn't show which way it moves a threshold.", "threshold_shift_of_all_cells_V": {"mean": -0.132, "standard_error": 0.076, "cells": 128, "mean_from_the_stack_with_no_layer": 0.132}, "r2SCAN": {"vacuum_step_hafnia_less_silica_eV": -0.801, "slab_gap_eV": 1.388, "highest_filled_state_shares": {"O": 0.95, "Si": 0.0, "Hf": 0.05, "V": 0.0, "Lu": 0.0}, "lowest_empty_state_shares": {"O": 0.24, "Si": 0.0, "Hf": 0.02, "V": 0.74, "Lu": 0.0}, "threshold_shift_V": -0.879, "largest_force_left_eV_per_angstrom": 0.109, "dopants": {"Lu": {"effective_coordination_number": 5.03, "oxygen_bond_angstrom": 2.182, "share_of_its_oxygens_on_Si": 0.71, "share_of_its_oxygens_on_Hf": 0.0}, "V": {"effective_coordination_number": 3.74, "oxygen_bond_angstrom": 1.735, "share_of_its_oxygens_on_Si": 0.25, "share_of_its_oxygens_on_Hf": 0.38}}, "Si_O_Si_bridges": 41, "oxygens_on_one_Si": 14, "O_O_bonds": 0}, "structure_from_the_learned_potentials": {"cell_angstrom": [10.5, 10.5, 30.0], "elements": "O O Si O O Si O Si Si O O O Si O O O O O O O O O O Si O O O O O Si Si O Si Si O O O O Si O O O O Si Si O Si Si Si O O Si Si O Si O O O Si O O O Si O Si O O Si O O O Si O O Hf O O O Hf O Hf O O O O O O Hf O O Hf O O O O O Hf O Hf O Hf O Hf O Hf Hf O Hf Hf Hf O Hf O O Hf O O Hf O Hf O Hf O O O O O O O O Hf Hf O Hf O O O O Hf O Hf O O O V O O Lu O V O Lu O O O O O V Lu Lu O O O O V O O O", "tags": "101110010000011110111100011001100101111000100010100000101101001000011010121221211211122112111121122211222212222121212122112212211112111222211212111111111111111111111111", "positions_angstrom": [[4.862, 0.28, 14.684], [4.267, 9.809, 9.018], [1.819, 2.732, 10.658], [9.038, 2.431, 14.741], [1.989, 3.973, 11.785], [1.011, 0.326, 6.97], [6.202, 9.382, 7.097], [8.338, 9.23, 13.302], [4.406, 6.244, 7.439], [1.91, 1.123, 5.869], [3.037, 5.492, 7.83], [6.726, 3.792, 5.41], [10.164, 8.204, 6.858], [1.001, 6.296, 10.308], [9.319, 0.05, 13.46], [2.965, 2.163, 14.898], [8.559, 2.162, 12.001], [7.624, 4.59, 7.828], [2.476, 9.228, 10.727], [7.167, 9.473, 14.436], [5.496, 3.22, 14.815], [2.721, 1.374, 10.301], [8.337, 10.475, 8.088], [10.288, 6.881, 9.399], [7.386, 8.302, 9.136], [1.753, 3.79, 9.459], [7.822, 9.238, 11.726], [5.408, 3.419, 7.691], [9.9, 5.67, 8.393], [2.946, 8.32, 12.03], [6.453, 0.398, 14.845], [10.489, 1.35, 7.676], [3.357, 1.663, 6.396], [1.604, 5.613, 11.69], [8.288, 2.269, 6.756], [0.573, 5.925, 12.922], [2.964, 6.583, 11.791], [9.164, 7.886, 13.595], [7.705, 7.966, 10.695], [9.252, 4.658, 5.906], [2.946, 2.609, 7.677], [0.332, 9.541, 6.245], [6.913, 6.829, 11.539], [2.288, 4.052, 8.005], [7.985, 3.82, 6.438], [8.599, 2.178, 9.392], [9.387, 2.793, 10.706], [4.647, 9.438, 7.477], [2.808, 10.346, 9.589], [0.233, 6.815, 6.223], [1.908, 10.267, 8.195], [6.268, 4.406, 8.681], [8.918, 1.454, 7.994], [4.84, 5.424, 6.073], [3.649, 0.846, 15.609], [10.433, 8.205, 8.472], [1.881, 8.575, 13.191], [9.308, 4.347, 10.988], [7.622, 9.087, 7.751], [9.191, 7.229, 10.587], [4.16, 0.255, 6.624], [5.475, 5.844, 8.648], [8.635, 1.508, 13.505], [4.175, 7.852, 7.23], [10.364, 5.351, 6.861], [8.543, 8.26, 6.698], [1.026, 4.237, 7.004], [2.472, 8.959, 16.972], [4.49, 8.398, 12.454], [4.233, 2.712, 5.48], [6.326, 3.813, 10.148], [5.255, 3.833, 6.095], [8.097, 4.165, 20.605], [6.651, 0.735, 24.53], [6.979, 2.461, 20.431], [6.654, 4.234, 24.54], [1.4, 0.732, 24.531], [5.512, 0.847, 20.798], [2.695, 9.475, 24.162], [3.15, 2.528, 19.035], [6.946, 5.975, 20.438], [9.421, 2.482, 22.771], [5.316, 9.468, 19.025], [2.792, 4.256, 20.805], [6.851, 4.546, 12.989], [9.092, 7.734, 24.583], [6.699, 5.981, 22.578], [4.192, 4.284, 19.313], [5.553, 4.163, 20.88], [6.696, 9.484, 22.573], [1.667, 5.995, 20.437], [8.553, 5.319, 14.679], [2.811, 0.633, 20.637], [5.559, 5.949, 18.965], [6.7, 2.491, 22.576], [0.275, 6.011, 18.984], [9.586, 4.272, 19.174], [1.448, 5.978, 22.578], [2.698, 2.478, 24.164], [6.652, 7.736, 24.532], [6.838, 9.453, 20.411], [0.285, 4.278, 20.901], [7.947, 9.481, 24.157], [4.168, 9.477, 22.771], [0.034, 0.732, 23.057], [7.948, 2.48, 24.161], [6.917, 1.228, 16.163], [7.948, 5.981, 24.164], [2.696, 5.976, 24.166], [0.033, 7.731, 23.058], [3.841, 7.728, 24.588], [4.166, 0.709, 19.135], [3.846, 4.227, 24.59], [5.718, 2.531, 18.732], [5.282, 7.729, 23.061], [0.288, 7.725, 20.937], [4.17, 5.979, 22.778], [9.513, 0.674, 19.2], [1.399, 7.728, 24.534], [0.037, 4.232, 23.061], [2.804, 7.836, 20.416], [1.592, 9.491, 20.407], [9.092, 0.729, 24.582], [9.419, 9.482, 22.765], [5.566, 7.695, 20.884], [3.84, 0.723, 24.584], [1.45, 2.488, 22.577], [4.383, 1.314, 16.992], [3.044, 5.867, 18.907], [0.275, 0.68, 20.917], [4.31, 7.569, 19.037], [5.287, 4.231, 23.065], [2.605, 10.191, 15.887], [1.688, 2.481, 20.492], [7.123, 3.794, 16.487], [4.172, 2.481, 22.777], [1.446, 9.479, 22.574], [9.096, 4.23, 24.584], [5.282, 0.729, 23.058], [8.063, 7.722, 20.789], [9.452, 7.719, 19.348], [1.403, 4.231, 24.539], [8.214, 9.404, 18.901], [9.42, 5.981, 22.774], [8.794, 2.407, 16.63], [3.731, 4.947, 13.816], [1.194, 8.155, 16.391], [5.129, 6.455, 12.792], [9.715, 3.721, 17.034], [6.989, 4.79, 14.83], [8.319, 6.016, 18.891], [6.349, 2.817, 11.908], [8.058, 0.752, 20.646], [8.26, 2.426, 18.649], [0.254, 2.458, 19.126], [3.751, 7.986, 17.155], [0.163, 9.424, 18.998], [3.991, 3.311, 13.976], [0.644, 7.616, 14.426], [8.831, 5.774, 12.467], [4.526, 4.013, 17.088], [4.346, 2.668, 12.45], [9.624, 1.036, 17.048], [0.34, 2.101, 10.855], [5.651, 2.842, 16.966], [6.982, 1.305, 13.54], [6.052, 6.147, 14.849], [2.637, 9.807, 18.458]]}, "structure_after_r2SCAN": {"cell_angstrom": [10.5, 10.5, 30.0], "elements": "O O Si O O Si O Si Si O O O Si O O O O O O O O O O Si O O O O O Si Si O Si Si O O O O Si O O O O Si Si O Si Si Si O O Si Si O Si O O O Si O O O Si O Si O O Si O O O Si O O Hf O O O Hf O Hf O O O O O O Hf O O Hf O O O O O Hf O Hf O Hf O Hf O Hf Hf O Hf Hf Hf O Hf O O Hf O O Hf O Hf O Hf O O O O O O O O Hf Hf O Hf O O O O Hf O Hf O O O V O O Lu O V O Lu O O O O O V Lu Lu O O O O V O O O", "tags": "101110010000011110111100011001100101111000100010100000101101001000011010121221211211122112111121122211222212222121212122112212211112111222211212111111111111111111111111", "positions_angstrom": [[4.655, 0.133, 14.353], [4.267, 9.809, 9.018], [1.805, 2.692, 10.652], [8.736, 2.456, 14.535], [1.901, 3.928, 11.79], [1.011, 0.326, 6.97], [6.202, 9.382, 7.097], [8.229, 9.158, 13.236], [4.406, 6.244, 7.439], [1.91, 1.123, 5.869], [3.037, 5.492, 7.83], [6.726, 3.792, 5.41], [10.164, 8.204, 6.858], [1.001, 6.286, 10.278], [9.201, -0.027, 13.458], [2.774, 2.05, 14.515], [8.487, 2.087, 11.906], [7.624, 4.59, 7.828], [2.438, 9.166, 10.668], [7.001, 9.319, 14.314], [5.346, 3.069, 14.461], [2.7, 1.331, 10.292], [8.337, 10.475, 8.088], [10.288, 6.881, 9.399], [7.386, 8.302, 9.136], [1.783, 3.774, 9.467], [7.768, 9.225, 11.656], [5.408, 3.419, 7.691], [9.9, 5.67, 8.393], [2.88, 8.257, 11.973], [6.236, 0.241, 14.607], [10.489, 1.35, 7.676], [3.357, 1.663, 6.396], [1.547, 5.562, 11.658], [8.288, 2.269, 6.756], [0.484, 5.854, 12.854], [2.914, 6.523, 11.753], [9.049, 7.808, 13.481], [7.68, 7.932, 10.671], [9.252, 4.658, 5.906], [2.946, 2.609, 7.677], [0.332, 9.541, 6.245], [6.868, 6.801, 11.493], [2.288, 4.052, 8.005], [7.985, 3.82, 6.438], [8.599, 2.178, 9.392], [9.383, 2.759, 10.697], [4.647, 9.438, 7.477], [2.796, 10.318, 9.583], [0.233, 6.815, 6.223], [1.908, 10.267, 8.195], [6.268, 4.406, 8.681], [8.918, 1.454, 7.994], [4.84, 5.424, 6.073], [3.422, 0.731, 15.236], [10.433, 8.205, 8.472], [1.777, 8.492, 13.095], [9.349, 4.31, 10.967], [7.622, 9.087, 7.751], [9.169, 7.195, 10.572], [4.16, 0.255, 6.624], [5.475, 5.844, 8.648], [8.476, 1.407, 13.378], [4.175, 7.852, 7.23], [10.364, 5.351, 6.861], [8.543, 8.26, 6.698], [1.026, 4.237, 7.004], [2.295, 8.892, 16.656], [4.42, 8.35, 12.402], [4.233, 2.712, 5.48], [6.347, 3.817, 10.137], [5.255, 3.833, 6.095], [7.894, 4.039, 20.194], [6.438, 0.61, 24.115], [6.781, 2.34, 20.064], [6.441, 4.11, 24.125], [1.187, 0.608, 24.116], [5.314, 0.73, 20.407], [2.482, 9.351, 23.747], [2.947, 2.406, 18.65], [6.741, 5.849, 20.024], [9.208, 2.358, 22.356], [5.119, 9.359, 18.629], [2.59, 4.156, 20.392], [6.844, 4.517, 12.888], [8.88, 7.61, 24.168], [6.486, 5.857, 22.164], [3.975, 4.168, 18.909], [5.347, 4.04, 20.466], [6.483, 9.36, 22.158], [1.472, 5.895, 20.023], [8.481, 5.356, 14.625], [2.616, 0.52, 20.278], [5.365, 5.815, 18.539], [6.487, 2.367, 22.162], [0.084, 5.896, 18.564], [9.406, 4.188, 18.793], [1.235, 5.854, 22.164], [2.485, 2.354, 23.75], [6.439, 7.611, 24.117], [6.641, 9.335, 19.998], [0.094, 4.176, 20.492], [7.734, 9.357, 23.742], [3.955, 9.353, 22.356], [-0.179, 0.608, 22.642], [7.735, 2.356, 23.746], [6.661, 1.107, 15.907], [7.735, 5.857, 23.749], [2.484, 5.852, 23.751], [-0.18, 7.607, 22.643], [3.628, 7.604, 24.174], [3.963, 0.595, 18.779], [3.633, 4.102, 24.176], [5.512, 2.4, 18.358], [5.069, 7.604, 22.646], [0.088, 7.601, 20.518], [3.957, 5.855, 22.363], [9.328, 0.53, 18.806], [1.187, 7.604, 24.119], [-0.176, 4.108, 22.646], [2.612, 7.724, 19.995], [1.395, 9.376, 20.026], [8.88, 0.605, 24.167], [9.206, 9.358, 22.35], [5.362, 7.564, 20.454], [3.628, 0.599, 24.169], [1.237, 2.364, 22.162], [4.149, 1.195, 16.625], [2.846, 5.761, 18.484], [0.075, 0.552, 20.51], [4.128, 7.441, 18.63], [5.074, 4.107, 22.65], [2.355, 10.096, 15.534], [1.486, 2.364, 20.094], [6.928, 3.673, 16.256], [3.96, 2.357, 22.362], [1.233, 9.355, 22.16], [8.883, 4.105, 24.17], [5.069, 0.605, 22.644], [7.861, 7.605, 20.368], [9.249, 7.606, 18.932], [1.19, 4.107, 24.124], [8.01, 9.288, 18.485], [9.208, 5.857, 22.36], [8.621, 2.323, 16.424], [3.608, 4.926, 13.729], [0.974, 8.064, 16.266], [5.055, 6.41, 12.756], [9.585, 3.643, 16.718], [6.951, 4.735, 14.714], [8.12, 5.899, 18.487], [6.248, 2.771, 11.87], [7.859, 0.633, 20.239], [8.039, 2.288, 18.238], [0.032, 2.334, 18.76], [3.591, 7.936, 16.746], [-0.031, 9.311, 18.607], [3.815, 3.277, 13.712], [0.507, 7.502, 14.307], [8.742, 5.716, 12.398], [4.308, 3.858, 16.69], [4.188, 2.768, 12.131], [9.471, 0.912, 16.673], [0.329, 2.049, 10.827], [5.437, 2.678, 16.62], [6.838, 1.099, 13.3], [5.938, 6.041, 14.77], [2.449, 9.732, 18.107]]}, "run_times": ["melt and quench of 2 cells with the learned potential PET-MAD, 64 runs (168 atoms): 2,407 to 5,410 s each on 4 vCPUs (AMD EPYC, Intel Xeon).", "r²SCAN relaxation, 128 runs (168 atoms): 108 to 1,601 s each on 16 vCPUs (AMD EPYC, Intel Xeon).", "HSE06 single point, 4 runs (168 atoms): 664 to 1,218 s each on 16 vCPUs (AMD EPYC, Intel Xeon)."]}